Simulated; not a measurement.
{"fragment": "SiI", "formula": "SiI", "face": "Mo₃Si(110)", "about": "Part of a network of reactions for the thermal atomic layer deposition of Mo3Si on itself. The slab was cut from the crystal at rev-vdW-DF2's lattice (a = 4.891 Å), and is 6.7 Å thick, with its lowest 44% of atoms held and Si outermost. In rev-vdW-DF2 it had the lowest surface energy of 15 endings of 5 low-index faces that aren't polar, each in its smallest cell, at chemical potentials midway between those of the film's equilibria with its two neighbouring solids. In rev-vdW-DF2's tests of this slab with Cl, CO and an adatom, a finer k-mesh than the energies' moved an energy of adsorption by up to 0.008 eV (0.5%), a wider cell (where the site was the same) by 0.005 eV (0.3%), and more held layers by 0.05 eV (3.1%), where the percentages are of those energies' mean size.", "method": "Plane-wave PAW DFT. rev-vdW-DF2 made the structures and vibrations, from starts that learned potentials proposed, and r²SCAN+rVV10, optB88-vdW and RPBE are single points on those structures. optB88-vdW is close kin to rev-vdW-DF2, so their agreement shows little, and RPBE has no dispersion, so it binds large fragments too weakly. A star marks what is adsorbed. Each fragment is alone in its cell on a clean face, where a film that grows is crowded and rough. Energies are electronic, with no zero-point energy unless they say so. The slab is Mo48Si24, with its lowest 32 atoms held, in a cell of 1.35 nm² by 22.5 Å, with a dipole correction. Its k-mesh is 2×2 shifted for structures and 3×3 shifted for energies, which are extrapolated from a Gaussian smearing of 0.2 eV. Each energy had a search for lower electronic states. rev-vdW-DF2's also tested for a magnet, and the other methods have spin only where it found one. Free molecules and solids were relaxed in rev-vdW-DF2 too, in cells and meshes of their own, and each method has one cutoff for them and the slab. Atoms count as bonded within 1.22 times the sum of their covalent radii plus 0.1 Å, and hollows of different stacking aren't told apart. Wavenumbers are with the slab held still, so by the reduced mass the stretch of a bond to one of its atoms is too low, by up to about half where that atom is much the lighter.", "search": "The learned potential PET-MAD relaxed 40 starts, which were made by docking it at random sites. It then tried 16 changes to the lowest. Another learned potential relaxed 48 more starts. DFT relaxed 5 of the proposed structures.", "known_errors": ["Against 9 binding energies of H, O and small molecules on Ru, Rh and Ir, derived from measurements, the mean absolute error was 0.33 eV (29% of the mean size) in rev-vdW-DF2, 0.49 (43%) in r²SCAN+rVV10, 0.33 (29%) in optB88-vdW and 0.29 (25%) in RPBE. In rev-vdW-DF2, all of them were too strong. RPBE's error is mostly that of NH₃ and two alkanes, which it binds too weakly or not at all. In rev-vdW-DF2, 7 differences between them of over 0.2 eV (0.61 on average) were 25% off, and 100% had the right sign. So rev-vdW-DF2 missed our pass mark (0.2 eV and 25%, with differences under 50% off and 85% right in sign). Trends between faces are barely tested. No measured case had a halogen, a precursor or a large ligand, or was on Mo or a compound.", "A random 75 early fragments were searched again, about three times as hard and from another seed. In rev-vdW-DF2 that found a state over 0.1 eV lower (3% of a mean formation energy) in 6 of them, by at most 0.8 eV. The larger ones among them had had about 50 to 65 starts on PET-MAD, where later ones have 112."], "first_starts_that_became_something_else_on_PET-MAD": {"I* + Si*": 12}, "formation_energy_eV": {"reaction": "SiH4(g) + HI(g) → SiI* + 2.5 H2(g)", "rev-vdW-DF2": -1.6, "r²SCAN+rVV10": -1.62, "optB88-vdW": -1.51, "RPBE": -1.17, "range": "0.45 eV, 31% of their mean size (0.11 eV without RPBE)", "signs": "agree"}, "in_rev-vdW-DF2": {"bonded": "Si to 2 Mo and 2 Si", "bonds_to_the_slab_Å": {"Si1–Si(s)": [2.49, 2.49], "Si1–Mo(s)": [2.5, 2.5]}, "own_bonds_Å": {"Si1–I2": 2.46}, "bader_charge_e": -0.21, "bader_charges_e": {"Si1": 0.23, "I2": -0.44}, "work_function_eV": {"clean": 4.7, "with_it": 4.85}, "d_band_centre_of_the_bonded_atoms_when_clean_eV": -0.28, "largest_move_of_a_slab_atom_Å": 0.11, "wavenumbers_cm-1": "22 24 104 189 204 453", "poses_and_their_eV_above_it_on_the_structures_mesh": [["Si to 2 Mo and 2 Si", 0.0], ["Si to 3 Mo and 3 Si", 0.17], ["Si to 2 Mo and 1 Si; I to 1 Mo", 0.21]], "structure_Å": "Si1 0.00 0.00 1.35; I2 0.00 0.01 3.82; Mo(s) 0.40 -1.56 -0.56; Mo(s) -0.40 1.56 -0.56; Si(s) -2.00 -0.65 0.02; Si(s) 2.00 0.65 0.02"}, "run_times": ["a search for a fragment's poses with the learned potential PET-MAD (74 atoms): 175 s on 16 vCPUs (AMD EPYC).", "relaxations with a learned potential, and not DFT (74 atoms): 6 s on one shared H100.", "rev-vdW-DF2 relaxation of a slab, 6 runs (72 to 74 atoms): 31 to 132 s each on 16 vCPUs (AMD EPYC).", "rev-vdW-DF2 single point on a slab, with a search for lower electronic states, 3 runs (72 to 74 atoms): 19 to 476 s each on 16 vCPUs (AMD EPYC).", "r²SCAN+rVV10 single point on a slab, with a search for lower electronic states, 2 runs (72 to 74 atoms): 95 to 195 s each on 16 vCPUs (AMD EPYC).", "optB88-vdW single point on a slab, with a search for lower electronic states, 2 runs (72 to 74 atoms): 30 to 56 s each on 16 vCPUs (AMD EPYC).", "RPBE single point on a slab, with a search for lower electronic states, 2 runs (72 to 74 atoms): 39 to 59 s each on 16 vCPUs (AMD EPYC).", "rev-vdW-DF2 force constants of an adsorbate by finite differences in the DFT code (74 atoms): 246 s on 16 vCPUs (AMD EPYC)."]}